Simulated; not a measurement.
{"material": "amorphous SiO₂/largely crystalline HfO₂ with an oxide layer of 75% Y and 25% Ta", "family": "dipole layers between amorphous silica and largely crystalline hafnia", "design": {"dopant": "Y", "codopant": "Ta", "share": 25}, "added_cations_1e14_per_cm2": {"Ta": 1.81, "Y": 5.44}, "method": "Learned potentials made this structure. NEP89 quenched the two films, and PET-MAD relaxed them, and then, with every mass set to 25 u, melted the middle of the stack at 5000 K, held it at 3200 K for 4.5 ps, cooled it to 1400 K in 9 ps and then to 100 K, and relaxed it. r²SCAN at 500 eV (PAW, Γ point, dipole correction) then relaxed it for up to 12 steps, towards 0.12 eV/Å. Atoms tagged 0 stayed where the potentials put them, and those tagged 2 moved as one body. The undoped stacks' and crystalline oxides' values were calculated beforehand in the DFT code, with the same PAW files. A threshold shift is the vacuum step of a blank, which is the same stack with a layer of HfO₂, less this stack's.", "check_against_measurements": "This method missed its check: for six elements, differences between mean shifts were 0.32 V off, where 0.25 was allowed and predicting no change gives 0.44. That supports a large change's direction, and not its size. The other quantities are unchecked. Measured with Y alone, in other stacks: −0.14 V for 0.1 nm of its oxide, and −0.22 V for 0.7 nm (Zheng et al., IEEE Transactions on Electron Devices, 2022).", "limits": "There is no silicon channel, gate metal or fixed charge, and the layer was put at the interface by hand. The potentials have no explicit long-range electrostatics. PET-MAD's energies favour large dipoles more than r²SCAN's do, so it probably exaggerates differences between layers. The slab's free faces can set its gap. The melt's height is fixed by an assumed volume for each oxide, which the added thickness mostly repeats.", "note": "This is one small glass. Its step scatters from glass to glass by 0.6 to 1.2 V, depending on the layer, so only the mean of many is a prediction. A state's shares are as the DFT code divides it among the atoms, and another division would give other shares.", "zero_of_the_shifts": "The blank only adds HfO₂ to HfO₂, which should shift nothing, yet its vacuum step lies 0.26 ± 0.05 V from that of the stack with no layer, for an unknown cause. So the zero of these shifts is unsure by about that much, and those from the blank were mostly more negative than the measured ones. This layer's mean shift is negative from the blank and positive from the stack with no layer, so the calculation doesn't show which way it moves a threshold.", "threshold_shift_of_all_cells_V": {"mean": -0.205, "standard_error": 0.072, "cells": 128, "mean_from_the_stack_with_no_layer": 0.06}, "r2SCAN": {"vacuum_step_hafnia_less_silica_eV": -2.374, "slab_gap_eV": 3.554, "highest_filled_state_shares": {"O": 0.95, "Si": 0.03, "Hf": 0.0, "Y": 0.02, "Ta": 0.0}, "lowest_empty_state_shares": {"O": 0.36, "Si": 0.0, "Hf": 0.19, "Y": 0.0, "Ta": 0.45}, "threshold_shift_V": 1.406, "largest_force_left_eV_per_angstrom": 0.106, "dopants": {"Ta": {"effective_coordination_number": 5.15, "oxygen_bond_angstrom": 1.936, "share_of_its_oxygens_on_Si": 0.0, "share_of_its_oxygens_on_Hf": 0.82}, "Y": {"effective_coordination_number": 5.63, "oxygen_bond_angstrom": 2.284, "share_of_its_oxygens_on_Si": 0.42, "share_of_its_oxygens_on_Hf": 0.58}}, "Si_O_Si_bridges": 42, "oxygens_on_one_Si": 12, "O_O_bonds": 0}, "structure_from_the_learned_potentials": {"cell_angstrom": [10.5, 10.5, 30.0], "elements": "O O O Si O O Si O O Si Si Si O O Si Si O Si O Si O Si Si Si O O Si O Si O O O Si Si O O Si O O Si O O Si O O O O O O O O O O Si O Si Si O O Si O O O O O O O O Si O O O O Hf Hf O O O O O O O O Hf Hf O O Hf O O O Hf O O O O Hf Hf O O O O Hf O Hf O O O Hf O Hf Hf O O O O O Hf Hf Hf O O O Hf Hf O O Hf O Hf O O O Hf O Hf O O O O Hf O Hf O O O O O O O Y Y O O Ta O Y O Y Y Y O Ta O O O", "tags": "0110111100111100010000100000110111010111101111010000110011100111100010102121122122212112121111111122221112222122121112211221221112222211211222111111111111111111111111", "positions_angstrom": [[9.99, 1.163, 5.662], [5.767, 10.016, 11.32], [4.807, 1.332, 13.315], [6.334, 0.602, 7.452], [10.203, 8.426, 9.61], [9.83, 5.627, 11.951], [6.84, 7.808, 16.041], [8.488, 10.352, 10.811], [8.33, 4.993, 8.154], [7.31, 4.896, 9.419], [1.218, 2.678, 9.097], [3.576, 7.735, 9.554], [6.502, 1.766, 10.735], [1.776, 6.638, 12.566], [10.016, 8.405, 8.043], [2.273, 7.023, 7.272], [2.165, 5.665, 6.374], [8.508, 6.609, 11.671], [5.89, 4.426, 8.738], [10.462, 2.546, 6.451], [2.137, 4.033, 8.443], [7.879, 7.685, 6.229], [3.337, 6.271, 12.281], [8.198, 4.75, 6.538], [9.816, 9.944, 7.542], [5.176, 10.099, 6.9], [4.969, 8.501, 7.122], [7.59, 0.715, 6.433], [7.172, 2.883, 11.708], [7.686, 6.305, 10.247], [8.616, 7.689, 7.666], [7.478, 6.396, 12.85], [9.869, 6.68, 15.94], [9.742, 9.308, 10.88], [2.608, 6.528, 8.797], [7.794, 3.859, 10.567], [9.007, 10.452, 6.217], [0.75, 10.439, 16.413], [4.264, 6.813, 13.591], [6.946, 0.248, 10.43], [3.204, 0.533, 11.437], [3.49, 7.952, 6.677], [4.576, 8.295, 14.25], [9.18, 8.125, 11.837], [3.639, 4.72, 12.282], [8.273, 2.156, 12.632], [8.546, 9.016, 5.465], [10.386, 6.42, 14.431], [6.987, 0.029, 8.817], [0.841, 7.789, 7.321], [8.214, 6.169, 5.695], [1.482, 3.083, 6.09], [3.912, 7.11, 11.002], [4.549, 0.112, 12.273], [6.249, 7.796, 6.384], [5.566, 3.624, 7.339], [0.51, 5.734, 13.089], [6.184, 8.272, 14.591], [0.696, 2.987, 10.569], [2.477, 4.132, 6.858], [10.492, 2.224, 8.034], [6.208, 3.591, 12.781], [2.012, 1.202, 9.249], [2.669, 9.103, 9.722], [3.748, 8.445, 15.624], [5.664, 2.043, 7.652], [4.088, 3.887, 6.711], [4.992, 8.235, 8.711], [2.095, 0.004, 10.352], [6.736, 4.058, 6.291], [0.43, 7.49, 16.845], [9.41, 3.754, 6.108], [3.598, 0.384, 22.521], [6.013, 1.857, 18.348], [2.186, 5.641, 23.006], [4.885, 2.125, 20.173], [2.394, 9.105, 20.863], [8.806, 2.143, 24.486], [8.808, 9.138, 24.487], [0.194, 4.168, 19.653], [1.07, 0.392, 22.721], [6.322, 3.893, 22.721], [0.748, 9.142, 24.533], [4.035, 7.201, 17.099], [10.102, 0.391, 24.113], [7.628, 7.368, 18.982], [0.143, 7.098, 19.554], [2.186, 9.141, 23.006], [2.619, 5.661, 20.74], [8.807, 5.643, 24.488], [5.228, 4.059, 18.371], [8.949, 3.732, 20.402], [7.892, 3.984, 18.684], [4.952, 0.104, 18.678], [4.906, 9.093, 20.631], [10.035, 1.764, 20.226], [3.582, 7.491, 20.423], [3.819, 3.67, 16.785], [8.85, 7.386, 22.529], [3.556, 9.139, 24.479], [8.85, 0.387, 22.53], [0.748, 2.142, 24.534], [9.012, 7.546, 20.398], [5.097, 7.208, 18.888], [1.191, 2.318, 19.149], [6.322, 0.394, 22.721], [3.597, 3.888, 22.523], [1.069, 3.891, 22.718], [4.85, 7.391, 24.108], [2.639, 3.683, 18.64], [7.438, 9.142, 23.014], [2.184, 2.142, 23.006], [7.473, 0.371, 19.029], [5.996, 2.142, 24.534], [8.026, 5.601, 20.783], [7.462, 4.112, 15.306], [7.685, 2.139, 20.924], [4.849, 0.39, 24.106], [10.102, 3.891, 24.112], [6.519, 5.569, 19.155], [2.131, 0.526, 18.921], [1.071, 7.391, 22.72], [6.323, 7.393, 22.723], [3.875, 3.901, 20.366], [4.85, 3.891, 24.107], [5.996, 5.641, 24.535], [9.821, 5.252, 16.775], [6.292, 9.09, 19.135], [4.889, 1.951, 16.735], [7.436, 2.142, 23.013], [3.555, 2.14, 24.477], [3.557, 5.643, 24.478], [0.75, 5.64, 24.533], [10.102, 7.39, 24.112], [9.865, 9.567, 19.8], [8.79, 3.423, 16.607], [3.599, 7.387, 22.522], [5.298, 5.34, 20.658], [7.644, 9.176, 20.92], [8.847, 3.89, 22.53], [7.437, 5.642, 23.015], [5.996, 9.144, 24.534], [3.658, 0.349, 20.304], [0.131, 2.48, 17.416], [5.919, 6.46, 16.394], [2.642, 7.678, 18.527], [8.393, 7.405, 15.89], [2.421, 2.226, 20.895], [7.443, 1.953, 16.868], [4.111, 9.34, 13.163], [6.3, 2.261, 14.837], [3.115, 3.022, 13.489], [2.323, 2.747, 15.835], [1.342, 1.476, 13.771], [8.694, 0.415, 20.468], [1.032, 4.224, 13.384], [6.136, 5.389, 14.024], [0.616, 10.234, 11.128], [1.14, 5.687, 18.292], [10.356, 2.562, 12.491], [0.948, 9.144, 18.25], [9.659, 2.369, 15.061], [0.795, 1.586, 15.62], [6.429, 8.924, 17.107], [4.624, 3.858, 14.942], [3.018, 5.588, 16.786]]}, "structure_after_r2SCAN": {"cell_angstrom": [10.5, 10.5, 30.0], "elements": "O O O Si O O Si O O Si Si Si O O Si Si O Si O Si O Si Si Si O O Si O Si O O O Si Si O O Si O O Si O O Si O O O O O O O O O O Si O Si Si O O Si O O O O O O O O Si O O O O Hf Hf O O O O O O O O Hf Hf O O Hf O O O Hf O O O O Hf Hf O O O O Hf O Hf O O O Hf O Hf Hf O O O O O Hf Hf Hf O O O Hf Hf O O Hf O Hf O O O Hf O Hf O O O O Hf O Hf O O O O O O O Y Y O O Ta O Y O Y Y Y O Ta O O O", "tags": "0110111100111100010000100000110111010111101111010000110011100111100010102121122122212112121111111122221112222122121112211221221112222211211222111111111111111111111111", "positions_angstrom": [[9.99, 1.163, 5.662], [5.789, 9.939, 11.271], [4.852, 1.227, 13.224], [6.334, 0.602, 7.452], [10.198, 8.402, 9.608], [9.866, 5.592, 11.797], [6.884, 7.775, 15.774], [8.504, 10.345, 10.818], [8.33, 4.993, 8.154], [7.31, 4.896, 9.419], [1.234, 2.671, 9.069], [3.584, 7.736, 9.524], [6.464, 1.719, 10.67], [1.795, 6.609, 12.392], [10.016, 8.405, 8.043], [2.273, 7.023, 7.272], [2.165, 5.665, 6.374], [8.543, 6.588, 11.64], [5.89, 4.426, 8.738], [10.462, 2.546, 6.451], [2.137, 4.033, 8.443], [7.879, 7.685, 6.229], [3.349, 6.215, 12.143], [8.198, 4.75, 6.538], [9.816, 9.944, 7.542], [5.176, 10.099, 6.9], [4.969, 8.501, 7.122], [7.59, 0.715, 6.433], [7.114, 2.853, 11.616], [7.656, 6.288, 10.259], [8.616, 7.689, 7.666], [7.581, 6.327, 12.86], [9.898, 6.641, 15.734], [9.758, 9.294, 10.872], [2.608, 6.528, 8.797], [7.824, 3.806, 10.514], [9.007, 10.452, 6.217], [0.775, 10.355, 16.174], [4.249, 6.732, 13.482], [6.959, 0.208, 10.412], [3.232, 0.572, 11.349], [3.49, 7.952, 6.677], [4.558, 8.242, 14.069], [9.195, 8.109, 11.827], [3.604, 4.663, 12.084], [8.145, 2.141, 12.636], [8.546, 9.016, 5.465], [10.432, 6.408, 14.239], [6.987, 0.029, 8.817], [0.841, 7.789, 7.321], [8.214, 6.169, 5.695], [1.482, 3.083, 6.09], [3.983, 7.098, 10.941], [4.548, 0.046, 12.169], [6.249, 7.796, 6.384], [5.566, 3.624, 7.339], [0.553, 5.69, 12.924], [6.179, 8.259, 14.352], [0.726, 2.962, 10.547], [2.477, 4.132, 6.858], [10.492, 2.224, 8.034], [6.087, 3.575, 12.598], [2.02, 1.192, 9.189], [2.676, 9.098, 9.704], [3.771, 8.41, 15.463], [5.664, 2.043, 7.652], [4.088, 3.887, 6.711], [4.992, 8.235, 8.711], [2.097, 0.007, 10.298], [6.736, 4.058, 6.291], [0.473, 7.424, 16.64], [9.41, 3.754, 6.108], [3.694, 0.282, 22.242], [6.108, 1.78, 18.098], [2.282, 5.539, 22.727], [4.958, 2.037, 19.928], [2.465, 9.012, 20.594], [8.902, 2.04, 24.206], [8.904, 9.036, 24.207], [0.259, 4.07, 19.402], [1.167, 0.289, 22.441], [6.418, 3.79, 22.442], [0.845, 9.04, 24.253], [4.082, 7.09, 16.852], [10.198, 0.288, 23.834], [7.705, 7.271, 18.704], [0.23, 6.991, 19.343], [2.283, 9.039, 22.727], [2.691, 5.563, 20.467], [8.903, 5.54, 24.209], [5.291, 3.977, 18.134], [9.017, 3.634, 20.128], [7.954, 3.895, 18.424], [5.036, 0.028, 18.428], [4.974, 8.998, 20.364], [10.1, 1.666, 19.949], [3.656, 7.395, 20.148], [3.868, 3.548, 16.539], [8.946, 7.283, 22.249], [3.653, 9.037, 24.2], [8.946, 0.284, 22.25], [0.844, 2.04, 24.254], [9.082, 7.45, 20.118], [5.167, 7.115, 18.624], [1.261, 2.227, 18.888], [6.419, 0.291, 22.441], [3.693, 3.786, 22.243], [1.165, 3.789, 22.439], [4.946, 7.289, 23.828], [2.702, 3.592, 18.393], [7.534, 9.04, 22.734], [2.281, 2.04, 22.726], [7.559, 0.27, 18.745], [6.092, 2.039, 24.255], [8.091, 5.504, 20.516], [7.491, 4.057, 15.12], [7.751, 2.034, 20.645], [4.946, 0.288, 23.827], [10.198, 3.788, 23.833], [6.585, 5.484, 18.901], [2.217, 0.444, 18.65], [1.168, 7.288, 22.44], [6.419, 7.29, 22.443], [3.956, 3.813, 20.087], [4.946, 3.789, 23.828], [6.093, 5.539, 24.256], [9.843, 5.209, 16.56], [6.361, 9.001, 18.869], [4.976, 1.865, 16.51], [7.533, 2.04, 22.733], [3.651, 2.037, 24.197], [3.653, 5.54, 24.198], [0.846, 5.538, 24.253], [10.198, 7.288, 23.832], [9.923, 9.456, 19.513], [8.841, 3.366, 16.373], [3.695, 7.285, 22.242], [5.37, 5.27, 20.407], [7.711, 9.082, 20.646], [8.943, 3.787, 22.25], [7.533, 5.54, 22.735], [6.092, 9.041, 24.254], [3.738, 0.265, 20.026], [0.206, 2.427, 17.168], [5.974, 6.415, 16.133], [2.708, 7.582, 18.278], [8.439, 7.39, 15.656], [2.495, 2.131, 20.624], [7.533, 1.868, 16.636], [4.024, 9.26, 12.99], [6.385, 2.185, 14.599], [3.143, 2.926, 13.232], [2.4, 2.588, 15.607], [1.328, 1.435, 13.533], [8.766, 0.313, 20.185], [1.047, 4.185, 13.258], [6.117, 5.322, 13.881], [0.631, 10.225, 11.081], [1.202, 5.603, 18.043], [10.274, 2.567, 12.404], [1.034, 9.067, 17.992], [9.704, 2.334, 14.828], [0.832, 1.504, 15.386], [6.492, 8.873, 16.859], [4.634, 3.78, 14.728], [3.074, 5.482, 16.552]]}, "run_times": ["melt and quench of 2 cells with the learned potential PET-MAD, 64 runs (166 atoms): 3,038 to 5,411 s each on 4 vCPUs (AMD EPYC).", "r²SCAN relaxation, 128 runs (166 atoms): 117 to 782 s each on 16 vCPUs (AMD EPYC, Intel Xeon).", "HSE06 single point, 4 runs (166 atoms): 373 to 841 s each on 16 vCPUs (AMD EPYC, Intel Xeon)."]}